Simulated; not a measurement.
{"formula": "Ba3CaBi2O9", "space_group": "P-3m1", "property": "dielectric response", "method": {"name": "r²SCAN perturbation theory, at 0 K", "program": "dft", "known_error": "In our tests of r²SCAN on salts of Pb or Bi, without spin–orbit coupling, no electronic permittivity under 10 was compared with a measurement."}, "notes": ["The indices and the reflectance, at normal incidence, hold well below the gap and above the vibrations, and the polarisability is by Clausius and Mossotti's relation. A single permittivity is a mean over directions, and the single index and the reflectance follow from the mean electronic permittivity. The principal indices are listed lowest first, and the birefringence is their spread.", "Tensors have x along a and y in the plane of a and b, and a Born tensor is that of the atom at its site's listed position, with a row for each direction of the field. An element's sites are numbered in the structure's order.", "The listed frequencies are harmonic, at Γ and transverse, with each degenerate set given once, and a negative one is imaginary. Stability away from Γ wasn't calculated."], "caution": "Some of these results are doubtful; see the notes after them.", "structure": {"cell": {"a": 6.065, "c": 7.454}, "sites": [["Ba", "1a", 0, 0, 0], ["Ba", "2d", "1/3", "2/3", 0.3392], ["Ca", "1b", 0, 0, 0.5], ["Bi", "2d", "1/3", "2/3", 0.8301], ["O", "3e", 0.5, 0, 0], ["O", "6i", 0.1716, 0.8284, 0.6794]], "relaxed_in": "r²SCAN", "starting_structure": "a calculated one from the Alexandria database"}, "values": {"static_permittivity": null, "electronic_permittivity": 4.99, "ionic_permittivity": null, "refractive_index": 2.23, "principal_refractive_indices": [2.224, 2.239, 2.239], "birefringence": 0.015, "reflectance_below_the_gap": 0.146, "electronic_polarisability_Å3_per_formula_unit": 32.4, "static_permittivity_tensor": null, "electronic_permittivity_tensor": [[5.01, 0, 0], [0, 5.01, 0], [0, 0, 4.95]], "born_charges_e": [{"site": "Ba1", "mean": 2.59, "tensor": [[2.8, 0, 0], [0, 2.8, 0], [0, 0, 2.18]]}, {"site": "Ba2", "mean": 2.75, "tensor": [[2.66, 0, 0], [0, 2.66, 0], [0, 0, 2.93]]}, {"site": "Ca", "mean": 2.97, "tensor": [[2.75, 0, 0], [0, 2.75, 0], [0, 0, 3.41]]}, {"site": "Bi", "mean": 4.91, "tensor": [[5.16, 0, 0], [0, 5.16, 0], [0, 0, 4.41]]}, {"site": "O1", "mean": -2.45, "tensor": [[-1.62, 0, 0], [0, -3.72, -1.27], [0, -0.93, -2.03]]}, {"site": "O2", "mean": -2.25, "tensor": [[-2.32, 0.22, -0.33], [0.22, -2.07, 0.19], [-0.5, 0.29, -2.37]]}], "infrared_active_frequencies_cm-1": [-67, 68, 79, 82, 91, 152, 192, 216, 270, 274, 290, 311, 454, 573, 615, 675], "permittivity_that_each_adds": null, "other_optical_frequencies_cm-1": [-82, 42, 73, 78, 83, 173, 176, 205, 285, 340, 604, 708], "highest_polar_longitudinal_frequency_cm-1": 698}, "ground_state": {"method": "r²SCAN", "program": "dft", "energy_above_hull_meV_per_atom": 7, "magnetic_order": "none"}, "notes_on_the_results": {"notes": ["The least direct gap is only 0.67 eV in r²SCAN, whose gaps are usually too narrow, and spin–orbit coupling is left out, so the electronic permittivity and the figures that follow from it may be far off.", "The static permittivity is too unsure to count as a result. A vibration at Γ is imaginary, at 82i cm⁻¹, so in r²SCAN the crystal would distort, unless zero-point motion or heat holds it. The ions' response holds only at a minimum. Moving the atoms along the vibration at 82i cm⁻¹ would lower the space group to P321. From the electrons and the real vibrations alone, the static permittivity would be 46.2 in the plane of a and b and 29.9 along c, with a mean of 40.8.", "The lowest optical vibration's kinetic energy is 100% O, and the highest one's 97% O.", "By site, the lowest vibration's kinetic energy is 58% O2 and 42% O1.", "The structure's symmetry forbids piezoelectricity.", "The remaining notes are on the crystal's structure and ground state.", "The crystal lies 7 meV per atom above another structure of this formula, one from the Materials Project in space group Immm.", "At its size, the gap in r²SCAN is typically 20 to 40% too narrow, by our tests, and can be under half the real one."]}, "run_times": {"this_property": ["r²SCAN DFPT Γ-point phonons, permittivity and Born charges with their ground state (15 atoms, 144 k-points, further k-points of its own for the field's response): 2.3 min on 16 vCPUs (Intel Xeon)."]}}